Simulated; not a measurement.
{"formula": "AgSnSbTe3", "space_group": "P2_1/m", "property": "band gap", "method": {"name": "HSE06, without phonons or spin–orbit coupling, but for the values that name the coupling", "program": "dft", "known_error": "In our tests on 80 compounds of Cu or Ag, HSE06 missed the measured gap by 0.35 eV on average, and was usually too narrow."}, "notes": ["HSE06's band edges were sought on its k-mesh, at points where the ground state's bands lie at or near their edges, and where its own levels pointed to a narrower gap. So a place that symmetry doesn't fix is usually taken from those bands, and is only rough.", "The change that spin–orbit coupling makes to the gap is from HSE06 made self-consistent with it.", "Coordinates of k are in the reciprocal axes of the conventional cell."], "structure": {"cell": {"a": 8.74, "b": 4.293, "c": 9.81, "beta": 101.67}, "sites": [["Ag", "2e", 0.0689, 0.25, 0.0848], ["Sn", "2e", 0.2038, 0.25, 0.7818], ["Sb", "2e", 0.6805, 0.25, 0.6323], ["Te", "2e", 0.0871, 0.25, 0.3733], ["Te", "2e", 0.5782, 0.25, 0.3327], ["Te", "2e", 0.7304, 0.25, 0.9831]], "relaxed_in": "r²SCAN+rVV10", "starting_structure": "a calculated one from the Alexandria database"}, "values": {"band_gap_eV": 0.59, "gap_type": "indirect", "valence_top_at": "near k = (0.14, 0.06, −0.23)", "conduction_bottom_at": "near k = (0, 0.46, 0.22)", "least_direct_gap_eV": 0.92, "least_direct_gap_at": "near k = (0.01, 0.39, −0.3)", "band_gap_with_spin_orbit_eV": 0.51, "least_direct_gap_with_spin_orbit_eV": 0.82}, "ground_state": {"method": "r²SCAN+rVV10", "program": "dft", "energy_above_hull_meV_per_atom": 52, "band_gap_eV": 0.37, "band_gap_with_spin_orbit_eV": 0.31, "magnetic_order": "none"}, "run_times": {"this_property": ["HSE06 single point with band energies, 2 runs (12 atoms): 19 s (12 k-points, bands at 3 k-points) and 43 s (48 k-points, bands at 10 k-points) on 16 vCPUs (AMD EPYC).", "HSE06 single point (12 atoms, 48 k-points): 27 s on 16 vCPUs (AMD EPYC).", "HSE06+SOC single point with band energies (12 atoms, 12 k-points, bands at 3 k-points): 86 s on 32 vCPUs (AMD EPYC).", "Together these used 70 vCPU-minutes."]}}